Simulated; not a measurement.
{"formula": "BaMnF6", "space_group": "R-3", "property": "electric field gradients and quadrupole couplings", "method": {"name": "r²SCAN+U (U = 1.7 eV on Mn)", "program": "dft", "known_error": "In our tests on 74 crystals, none a known magnet or with a U, 83 quadrupole couplings lay typically 10% from the measured ones, but small ones can be far off, and in four salts with nearly degenerate d orbitals Fe's Mössbauer splittings were mostly 1.6 to 3 times too large."}, "notes": ["The gradients are for atoms at rest. Vzz is the tensor's principal value of largest size. A coupling is the size of eQVzz/h, for the isotope's tabulated quadrupole moment Q (Stone, IAEA, INDC(NDS)-0833, 2021).", "The gradients are those of the magnetic state, whose order, uneven filling of the orbitals or slight distortion can give a site a gradient or an asymmetry that the structure's symmetry forbids. Where it makes a site's atoms differ, the largest is given. An NQR line leaves out the hyperfine field of that order, which would split it.", "The remaining notes are on the crystal's structure and ground state.", "In our tests on five chlorides and bromides, the gap in r²SCAN with a U was up to 1.5 eV too narrow. We have tested no fluoride, whose gap may be several eV too narrow.", "r²SCAN+U can choose the wrong magnetic order, or give one to a crystal that really has none."], "caution": "The crystal's structure or ground state is in some doubt; see the notes after the results.", "values": {"sites": {"Ba": {"Vzz_1e21_V_per_m2": 7.17, "asymmetry": 0.0, "isotope": "137Ba", "quadrupole_coupling_size_MHz": 40.9, "highest_NQR_line_MHz": 20.5}, "Mn": {"Vzz_1e21_V_per_m2": -0.33, "asymmetry": 0.0, "Vzz_axis": "along c", "isotope": "55Mn", "quadrupole_coupling_size_MHz": 2.63, "highest_NQR_line_MHz": 0.79}, "F": {"Vzz_1e21_V_per_m2": 12.7, "asymmetry": 0.16}}}, "structure": {"cell": {"a": 5.276, "c": 14.622}, "sites": [["Ba", "3a", 0, 0, 0], ["Mn", "3b", 0, 0, 0.5], ["F", "18f", 0.0196, 0.4491, 0.0947]], "relaxed_in": "r²SCAN+U (U = 1.7 eV on Mn)", "starting_structure": "a calculated one from the Alexandria database"}, "ground_state": {"method": "r²SCAN+U", "program": "dft", "energy_above_hull_meV_per_atom": 50, "magnetic_order": "ferromagnetic", "kind_of_order_is_decided_in_this_method": false}, "notes_on_the_results": {"notes": ["By Löwdin's projections, Mn's d orbitals hold 4.77 electrons, and dxy + dx²−y² − (dxz + dyz)/2 − dz² is 0.00, with z along the axis of Vzz. These counts move charge from anions to cations, so they compare only between sites with like neighbours, and to about 0.03 electron. A positive imbalance makes Vzz more positive, but uneven p orbitals, which aren't counted, often outweigh it.", "The remaining notes are on the crystal's structure and ground state.", "The crystal lies 50 meV per atom above another structure of this formula, one built by analogy with a form of BaCrF₆, in space group R-3m.", "The magnetic order is undecided, since the lowest states are too close to rank with confidence.", "The gap depends on the order: in r²SCAN+U and on the same k-points, another state, with opposed spins and no net moment, has a gap that is 0.12 eV wider."]}, "run_times": {"this_property": ["r²SCAN+U single point with electric field gradients (8 atoms, 400 k-points, spin-polarised): 26 s on 4 vCPUs (AMD EPYC).", "r²SCAN+U single point (8 atoms, 400 k-points, spin-polarised): 33 s on 4 vCPUs (AMD EPYC).", "Together these used 3.9 vCPU-minutes."]}}